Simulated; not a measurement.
{"what": "The passage of one Sr atom through monolayer InSe with no defect.", "series": ["Metals through monolayer InSe with no defect (the metal changes)", "Sr through openings in monolayer InSe (the opening changes)", "Sr through sheets with no defect (the sheet changes)"], "method": "Plane-wave PAW DFT in our DFT code, with a smooth cutoff about 450 eV, Gaussian smearing of 0.01 eV, a dipole correction and a search for lower electronic states at each minimum and top. Structures, and every value that names no other method, are from r²SCAN+rVV10 on Γ alone, at its own lattice constant. The values of HSE06+rVV10, rev-vdW-DF2, RPBE are single points at those structures, and not their own minima or saddles. HSE06's rVV10 has our DFT code's own fitted damping. RPBE has no dispersion. Each value under energies includes the change that r²SCAN+rVV10 gave on a Γ-centred 3×3 k-mesh. The periodic cell is neutral, with one guest, and the sheet free-standing, with no substrate, metal film or field. Energies are static, with no zero-point or thermal terms, and with collinear spin and no spin–orbit coupling.", "search": "The learned potential PET-MAD-S 1.6 proposed the structures: it dropped the atom on up to ten spots of each face (or of one, where they're alike) and put it at 16 random places in the sheet, all within 2.9 Å of the cell's middle, and relaxed 3 ways through, of which 1 had its minima relaxed in DFT. The minima and tops given here were then relaxed in r²SCAN+rVV10, with every atom free and the cell fixed, the tops by a climbing elastic band. The atom was also dropped on any of the usual sites that those lacked in r²SCAN+rVV10 itself. The path is the lowest over all those hops, which may be joined through copies by symmetry. Hops that looked far lower than the highest weren't climbed. No path was tried on which the atom stays behind in place of one of the sheet's, so a lower route may exist. The landings and the path were chosen on the coarser k-mesh. In choosing the deepest minimum, one more within 0.15 eV of the lowest was also compared on the finer one.", "lab_check": "The barriers are unchecked, as we found no measured one for a metal's passage through a known opening. Against related measurements, mostly on supported sheets or bulk crystals, r²SCAN+rVV10 missed two of our marks. Taking a top under the free atom's energy plus 0.3 eV as passable, it gave 4 of 5 reported outcomes (3 of them inferred with DFT's help), but not the only one that was blocked, Au at bilayer silica. For K on graphene it gave a binding 46% (0.46 eV) stronger, and a height just over 7% lower, than those on graphite, against marks of 25% and 7%. It met our marks on 6 bond lengths in graphene's holes (1.2% off on average; 4 are EXAFS fits of N-doped carbon powders) and on adatoms' sites and magnetism (5 of 6 right, but not Co's site).", "known_errors": "The search can miss a lower path or minimum. A second one, with other random starts and twice the effort, moved 5 of 58 random cases' barriers by over 0.1 eV: one down by 0.4 eV (53%), and four up by 8 to 14%. Another learned potential led DFT to a barrier over 0.1 eV lower in 2 of 27 (by 4 to 5%), and to such a deeper minimum in 1 of 28 (by 7% of its binding). Cells about twice as large moved 10 barriers by 0.05 eV on average (1.5% of their mean, but 45% of the smallest), and their binding energies by up to 7%, though the cases that depend most on the k-mesh weren't among them. In 4 cases VASP, on the same structures, differed by up to 0.02 eV in the barrier (at most 8%) and up to 0.13 eV in the binding energy (29% of that one).", "definitions": "A minimum counts if the guest has pulled none of the sheet's atoms from its place, or else only where no other was found. A landing is the lowest such one that an atom dropped from that side relaxed into, which can lie within the sheet, or at which the proposed paths stopped at over 3.2 Å from the middle on that side, if the way from there has the same top. A barrier is the path's top over that landing, so it leaves out the energy to get away again afterwards. The binding energy is the free atom's and the empty sheet's, less that of the deepest minimum that counts, which needn't lie on the path. A height is over the sheet's middle plane, as that lies about the atom. The solid metal is fcc Sr. An atom is out of its place if it has lost over half of its bonds or, except at a landing, if the guest has taken its site. Such exchanges weren't searched for, and can lie much deeper.", "doubts": ["Some of these results are doubtful; see the notes after them."], "empty_sheet": {"cell": "In32Se32", "unstrained_lattice_constant_A": 4.007, "faces_are_alike": true, "widest_straight_channel_radius_to_the_nuclei_A": 2.31, "cell_moment_muB": {"r²SCAN+rVV10": 0.0, "HSE06+rVV10": 0.0, "rev-vdW-DF2": 0.0, "RPBE": 0.0}, "highest_filled_and_lowest_empty_level_from_the_upper_vacuum_eV": {"r²SCAN+rVV10": [-6.32, -4.19], "HSE06+rVV10": [-6.59, -4.11]}}, "free_atom_moment_muB": {"r²SCAN+rVV10": 0.0, "HSE06+rVV10": 0.0, "rev-vdW-DF2": 0.0, "RPBE": 0.0}, "outcome": "A trap lies on the path, out of which the atom has to climb about 2.1 eV in r²SCAN+rVV10, more than the barrier from above.", "energies": {"barrier_from_above_eV": {"r²SCAN+rVV10": 0.85, "HSE06+rVV10": 0.74, "rev-vdW-DF2": 1.03, "RPBE": 1.29}, "binding_energy_eV": {"r²SCAN+rVV10": 1.46, "HSE06+rVV10": 1.25, "rev-vdW-DF2": 1.62, "RPBE": 0.91}, "top_over_the_free_atom_eV": {"r²SCAN+rVV10": -0.61, "HSE06+rVV10": -0.51, "rev-vdW-DF2": -0.59, "RPBE": 0.37}, "deepest_minimum_over_the_solid_metal_eV": {"r²SCAN+rVV10": 0.52}, "top_over_the_solid_metal_eV": {"r²SCAN+rVV10": 1.36}}, "agreement": {"barrier_from_above": "The 4 functionals span 0.55 eV (65% of r²SCAN+rVV10's value), and agree on the sign.", "binding_energy": "The 4 functionals span 0.71 eV (49% of r²SCAN+rVV10's value), and agree on the sign.", "top_over_the_free_atom": "The 4 functionals span 0.98 eV (161% of r²SCAN+rVV10's value), and differ in sign."}, "landing_from_above": {"height_A": 4.45, "nearest_neighbours_A": {"Se": [2.93, 2.93, 2.93]}, "guest_hirshfeld_moment_muB": 0.0, "guest_bader_charge_e": 1.47, "largest_move_of_a_sheet_atom_A": 0.14, "cell_moment_muB": {"r²SCAN+rVV10": 0.0, "HSE06+rVV10": 0.0, "rev-vdW-DF2": 0.0, "RPBE": 0.0}, "about_the_moments": "On the finer k-mesh r²SCAN+rVV10 gives the cell 0.41 μB, so these moments, and the splitting of any levels, come partly from the coarser one.", "highest_filled_and_lowest_empty_level_from_the_upper_vacuum_eV": {"r²SCAN+rVV10": [-3.33, -2.81], "HSE06+rVV10": [-3.47, -2.87]}}, "top_of_the_path": {"height_A": 0.18, "nearest_neighbours_A": {"In": [3.07, 3.16, 3.2, 3.2, 3.32, 3.32], "Se": [3.12, 3.12, 3.25, 3.27]}, "guest_hirshfeld_moment_muB": 0.0, "guest_bader_charge_e": 1.39, "sheet_bonds_opened": ["In–In from 2.79 to 3.39 Å"], "largest_move_of_a_sheet_atom_A": 1.03, "cell_moment_muB": {"r²SCAN+rVV10": 0.0, "HSE06+rVV10": 0.0, "rev-vdW-DF2": 0.0, "RPBE": 0.0}, "highest_filled_and_lowest_empty_level_from_the_upper_vacuum_eV": {"r²SCAN+rVV10": [-4.82, -4.1], "HSE06+rVV10": [-4.96, -4.02]}, "energy_of_bending_the_sheet_alone_eV": 3.57}, "lower_minimum_with_an_atom_of_the_sheet_out_of_its_place": {"under_the_deepest_that_counts_eV": 0.83, "height_A": 2.05, "from_the_axis_A": 2.19, "nearest_neighbours_A": {"Se": [2.89, 2.89, 2.92], "In": [3.35]}, "sheet_bonds_opened": ["In–Se from 2.64 to 7.20 Å", "In–In from 2.79 to 7.75 Å", "In–Se from 2.64 to 7.20 Å"]}, "path": {"about": "From above to below, in r²SCAN+rVV10, without the finer mesh. Energies count from the landing from above, and the images' include the smearing's entropy.", "steps": [{"minimum_eV": 0.0, "height_A": 4.45, "nearest_neighbours_A": {"Se": [2.93, 2.93, 2.93]}}, {"hop": "a copy of another by symmetry", "top_eV": 1.25, "images_height_A": [4.45, 4.4, 4.15, 2.03, 1.9, 0.8, 0.18, 0.0], "images_eV": [0.0, 0.18, 0.2, -0.82, -0.65, -0.39, 1.25, 1.15], "images_cell_moment_muB": [0, 0, 0, 0, 0, 0, 0, 0], "its_dips_relaxed": [{"minimum_eV": -0.83, "height_A": 2.05, "nearest_neighbours_A": {"Se": [2.89, 2.89, 2.92], "In": [3.35]}}]}, {"minimum_eV": 1.15, "height_A": -0.0, "nearest_neighbours_A": {"In": [3.17, 3.17, 3.17, 3.17, 3.17, 3.17], "Se": [3.24, 3.24, 3.24, 3.24, 3.24, 3.24]}}, {"hop": "climbed", "top_eV": 1.25, "images_height_A": [-0.0, -0.18, -0.8, -1.9, -2.03, -4.15, -4.4, -4.45], "images_eV": [1.15, 1.25, -0.39, -0.65, -0.82, 0.2, 0.18, 0.0], "images_cell_moment_muB": [0, 0, 0, 0, 0, 0, 0, 0], "its_dips_relaxed": [{"minimum_eV": -0.83, "height_A": -2.05, "nearest_neighbours_A": {"Se": [2.89, 2.89, 2.92], "In": [3.35]}}]}, {"minimum_eV": 0.0, "height_A": -4.45, "nearest_neighbours_A": {"Se": [2.93, 2.93, 2.93]}}]}, "structures": {"about": "Cartesian positions in Å, from r²SCAN+rVV10, of the guest and of 24 of the sheet's atoms about its way.", "cell": [[16.03, 0.0, 0.0], [-8.015, 13.882, 0.0], [0.0, 0.0, 19.0]], "empty": ["In 0.00 2.31 1.39", "In 0.00 2.31 -1.39", "Se 2.00 1.16 2.67", "Se 2.00 1.16 -2.67", "Se 0.00 4.63 2.67", "Se 0.00 4.63 -2.67", "In 2.00 -1.16 1.39", "In 2.00 -1.16 -1.39", "Se 4.01 -2.31 2.67", "Se 4.01 -2.31 -2.67", "In 4.01 2.31 1.39", "In 4.01 2.31 -1.39", "Se -4.01 -2.31 2.67", "Se -4.01 -2.31 -2.67", "In -4.01 2.31 1.39", "In -4.01 2.31 -1.39", "Se -2.00 1.16 2.67", "Se -2.00 1.16 -2.67", "In 0.00 -4.63 1.39", "In 0.00 -4.63 -1.39", "In -2.00 -1.16 1.39", "In -2.00 -1.16 -1.39", "Se 0.00 -2.31 2.67", "Se 0.00 -2.31 -2.67"], "landing_from_above": ["Sr 0.00 0.00 4.38", "In 0.00 2.40 1.29", "In 0.00 2.34 -1.51", "Se 2.02 1.17 2.60", "Se 2.02 1.17 -2.71", "Se 0.00 4.61 2.70", "Se 0.00 4.68 -2.69", "In 2.08 -1.20 1.29", "In 2.02 -1.17 -1.51", "Se 3.99 -2.31 2.70", "Se 4.05 -2.34 -2.69", "In 4.13 2.38 1.36", "In 4.02 2.32 -1.44", "Se -3.99 -2.31 2.70", "Se -4.05 -2.34 -2.69", "In -4.13 2.38 1.36", "In -4.03 2.32 -1.44", "Se -2.02 1.17 2.60", "Se -2.02 1.17 -2.71", "In 0.00 -4.77 1.36", "In 0.00 -4.65 -1.44", "In -2.08 -1.20 1.29", "In -2.02 -1.17 -1.51", "Se 0.00 -2.33 2.60", "Se 0.00 -2.34 -2.72"], "top_of_the_path": ["Sr 0.33 -0.19 0.32", "In -0.08 2.79 1.41", "In -0.03 2.61 -1.43", "Se 1.87 1.41 2.50", "Se 1.94 1.04 -2.24", "Se -0.08 4.90 2.82", "Se 0.03 4.75 -2.86", "In 2.48 -1.44 2.27", "In 2.68 -1.54 -1.11", "Se 4.67 -2.69 3.08", "Se 4.28 -2.47 -2.99", "In 4.01 2.40 1.39", "In 4.04 2.35 -1.36", "Se -4.29 -2.38 2.82", "Se -4.10 -2.40 -2.86", "In -4.09 2.36 1.33", "In -4.08 2.36 -1.43", "Se -2.00 1.15 2.41", "Se -1.98 1.15 -2.49", "In -0.08 -4.67 1.40", "In -0.02 -4.67 -1.36", "In -2.46 -1.33 1.41", "In -2.28 -1.28 -1.43", "Se -0.31 -2.32 2.51", "Se 0.07 -2.20 -2.23"]}, "notes_on_the_results": {"doubts": ["The finer k-mesh moved r²SCAN+rVV10's binding energy from 2.10 to 1.46 eV, so it probably depends on the cell's size too. On that mesh the guest leaves a band partly filled, which at this coverage costs an energy that a lone atom wouldn't pay.", "The finer k-mesh moved r²SCAN+rVV10's barrier from 1.26 to 0.85 eV, so it probably depends on the cell's size too. On that mesh the guest leaves a band partly filled, which at this coverage costs an energy that a lone atom wouldn't pay."]}, "run_times": ["relaxation with r²SCAN+rVV10 in our DFT code (4 atoms): 9 s on 8 vCPUs (AMD EPYC).", "starting structures, relaxed by the learned potential PET-MAD-S 1.6 (64 atoms): 29 s on 4 vCPUs (AMD EPYC).", "r²SCAN+rVV10 relaxations in our DFT code, with searches for lower electronic states, 8 runs (64 to 65 atoms): 48 to 396 s each on 16 vCPUs (AMD EPYC, Intel Xeon).", "a search for resting places and paths, by the learned potential PET-MAD-S 1.6 (65 atoms): 605 s on 8 vCPUs (AMD EPYC).", "r²SCAN+rVV10 climbing elastic band in our DFT code, with a search for lower electronic states at its top (65 atoms): 1,211 s on 16 vCPUs (Intel Xeon).", "single points in our DFT code, with searches for lower electronic states, by r²SCAN+rVV10, rev-vdW-DF2, RPBE, 5 runs (1 to 65 atoms): 79 to 1,318 s each on 16 vCPUs (AMD EPYC, AMD EPYC 9755, Intel Xeon).", "HSE06+rVV10 single point in our DFT code, started from r²SCAN+rVV10's, with searches for lower electronic states, 2 runs (65 atoms): 31 to 32 s each on one H100.", "single points in our DFT code, with searches for lower electronic states, by r²SCAN+rVV10 (64 atoms): 113 s on 16 vCPUs (Intel Xeon).", "HSE06+rVV10 single point in our DFT code, started from r²SCAN+rVV10's, with searches for lower electronic states, 2 runs (1 to 64 atoms): 13 to 27 s each on one H200.", "r²SCAN+rVV10 relaxation of the solid metal in our DFT code (1 atoms): 110 s on 8 vCPUs (AMD EPYC)."]}